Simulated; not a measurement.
{"formula": "Sc2FeSnSi", "space_group": "C2/m", "property": "Mössbauer parameters", "of": {"nucleus": "119Sn"}, "method": {"name": "r²SCAN", "program": "dft", "known_error": "In our tests its isomer shifts missed 27 measured ones by 0.12 mm/s on average, and its splittings were typically a quarter off, and too large for tin(II)."}, "notes": ["The parameters are for atoms at rest. Velocities are for the γ ray of 23.87 keV. The splitting has the sign of eQVzz, for the excited level's tabulated quadrupole moment Q of −132 mb (Stone, IAEA, INDC(NDS)-0833, 2021).", "The hyperfine field rests on the calculated magnetic order, leaves out its orbital and dipolar parts, and isn't given as a value. At Sb in Pd₂MnSb it was 15% too large (Phys. Rev. C 13, OSTI 7362589).", "The isomer shift is against CaSnO₃ or SnO₂, from the density at the nucleus by a straight line that is fitted to the measured shifts of 27 sites. How well it ranks similar crystals hasn't been tested.", "Spin–orbit coupling is left out, which can move the gradients at and beside Sn. In our tests it moved some heavy elements' by next to nothing, and Bi's in Bi₂Se₃ by over half.", "The gradients are those of the magnetic state, whose order, uneven filling of the orbitals or slight distortion can give a site a gradient or an asymmetry that the structure's symmetry forbids.", "The remaining notes are on the crystal's structure and ground state.", "r²SCAN puts the magnetic metals Cr, Fe and Co too low in energy beside many of their compounds, so one that has been made can seem unstable, most of all where that element is among its competing phases.", "r²SCAN can give a metal moments that are too large, or that the real one lacks, and can choose the wrong order."], "caution": "The crystal's structure or ground state is in some doubt; see the notes after the results.", "values": {"sites": {"Sn": {"isomer_shift_mm_per_s": 1.8, "quadrupole_splitting_mm_per_s": -1.24, "Vzz_1e21_V_per_m2": 14.9, "asymmetry": 0.17, "Vzz_axis": "towards a neighbouring Sn", "contact_hyperfine_field_T": null}}}, "structure": {"cell": {"a": 10.297, "b": 4.08, "c": 10.082, "beta": 118.45}, "sites": [["Sc", "4i", 0.0022, 0, 0.3457], ["Sc", "4i", 0.1873, 0, 0.1283], ["Fe", "4i", 0.2667, 0, 0.6187], ["Sn", "4i", 0.473, 0, 0.1274], ["Si", "4i", 0.3564, 0, 0.4369]], "relaxed_in": "r²SCAN", "starting_structure": "a calculated one from the Open Quantum Materials Database"}, "ground_state": {"method": "r²SCAN", "program": "dft", "energy_above_hull_meV_per_atom": 54, "magnetic_order": "antiferromagnetic"}, "notes_on_the_results": {"notes": ["At Sn the calculation gives a contact hyperfine field of size 5.2 T.", "By Löwdin's projections, Sn's valence shell holds 1.40 s and 3.37 p electrons, of which the p orbital along the axis of Vzz holds 0.95 electrons, and the two across it 1.21 each on average. These counts move charge from anions to cations, so they compare only between sites with like neighbours, and to about 0.03 electron. In our tests such counts followed large changes of a gradient, but not always those of about 10%. In a few test crystals an s electron was worth about +3.6 mm/s of shift, and a p electron −0.4.", "The remaining notes are on the crystal's structure and ground state.", "In its magnetic order, a distortion strains the crystal by up to 0.4% and shifts atoms by up to 0.03 Å, which is averaged out in the structure that is given."]}, "run_times": {"this_property": ["r²SCAN single point with electric field gradients, 2 runs (20 atoms, spin-polarised): 2.3 min (270 k-points) and 6.3 min (546 k-points) on 16 vCPUs (AMD EPYC).", "r²SCAN single point (20 atoms, 270 k-points, spin-polarised): 3.0 min on 16 vCPUs (AMD EPYC).", "Together these used 3.1 vCPU-hours."]}}